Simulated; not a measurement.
{"property": "capture of carriers at a defect's level", "host": "4H-SiC", "formula": "SiC", "space_group": "P6_3mc", "defect": "B on a site of Si next to Ga on a site of Si", "symbol": "B_Si–Ga_Si", "level": "(-1/-2)", "lies_on": "the hexagonal site of Si and the hexagonal site of Si", "series": ["Capture at the levels of B_Si–Ga_Si in 4H-SiC", "Capture at the (-1/-2) level of B_Si in 4H-SiC, alone and with a neighbouring defect", "Capture at the (-1/-2) level of Ga_Si in 4H-SiC, alone and with a neighbouring defect"], "method": "Every value is calculated by DFT, and not measured, in our plane-wave PAW DFT code. Each is under its method's name: the screened hybrid HSE06; DD-r²SCAN, which is r²SCAN with a share of 1/ε∞ = 0.151 of unscreened exact exchange; the middle-range hybrid HISS; or plain r²SCAN, whose gap is too narrow. The cell has 160 sites, on r²SCAN's lattice, with a shifted 2×2×2 k-mesh and smooth cutoffs centred on 390 eV (HSE06, DD-r²SCAN, HISS and r²SCAN). Each charge's start came from a search of many sites, shapes and spins in r²SCAN and HSE06, on an earlier build. HSE06 relaxed those starts. To find two states that a downhill path joins, one charge's structure is then given the other charge and relaxed. Each method relaxed both states at those spins, and followed each along the line through the minima, with closed shells kept unpolarised. Lower electronic states were searched for at both minima's structures, and not at the other points. The points take a looser SCF tolerance than the default, which moved a test's energy by under 0.2 meV. Where the carrier leaves its orbital on the defect, the difference of the two curves is extended as a straight line. Levels have Kumagai and Oba's correction (Phys. Rev. B 89, 195205), and count from that method's own band edges. The ions beyond the cell are added, as a second vibration that a point charge displaces, to the relaxation energies, Huang–Rhys factors, light, barriers and cross-sections. Cross-sections follow Alkauskas, Yan and Van de Walle (Phys. Rev. B 90, 075202), on each method's anharmonic curves. All take HSE06's electron–phonon coupling with the bands within 26 meV of the edge, uncorrected for the cell's charge, and a point charge's Sommerfeld factor at HSE06's harmonic mean mass. That analysis is by our own code. There is no spin–orbit coupling, dispersion term, vibrational entropy or narrowing of the gap by vibrations.", "lab_check": {"result": "This kind missed most of the marks that were set before it was compared with measurements. Only its levels passed. The figures are HSE06's, mostly for Si, Ge and GaN, and no gate oxide or silicon nitride was checked.", "levels": "Passed in HSE06 and DD-r²SCAN, and missed in the other two. 55 of 57 were found, and missed by 0.13 eV on average (10% of the gap), and by up to 0.67. DD-r²SCAN's missed by 0.13, HISS's by 0.18 and r²SCAN's by 0.28. Differences within a host missed by 0.14 eV, which is 90% of their mean size, though those over 0.2 eV had the right sign in 93% of pairs. The only three in oxides (Ga₂O₃ and ZnO) were all about 0.4 eV too shallow (34 to 71% of their depth). HSE06's gaps of GaN and AlN are 8% too narrow, and the other hybrids' 5 to 16% too wide. Oxides' gaps may be further off.", "relaxation_energies": "Missed. 20 were too large by 0.17 eV on average (53% of the measured mean), as an offset and not a factor, and the other hybrids' were larger still. In GaN about 0.07 eV of that comes from how the measured ones are defined. Changes within a host were good to 28%, and those over 0.1 eV had the right sign in 96% of pairs. Ten phonon energies were 37% too low, largely as they leave out the ions beyond the cell.", "light": "Missed. All 16 energies were too low, by 0.45 eV on average (17%; DD-r²SCAN's missed by 12% and HISS's by 11%) and by up to 1.3 in ZnO, though changes over 0.2 eV within a host all had the right sign. Ten widths in GaN were within 11% on average, but their order was unreliable.", "cross_sections": "Missed badly. 30 of 44 got a value. The 16 that release under three times their relaxation energy were off by a median factor of 10, and by up to 10⁵. The other 14 were off by a median factor of about 6,000, and by up to 10¹⁰ or more, nearly all too low, as were all 7 at attractive centres.", "barriers": "Missed. The cross-sections' own had a value for only 11, which missed by 0.02 eV on average, or as much as their size. Of the 16 classical barriers on the curves, 8 were under 0.1 eV, and the rest were 0.12 to 2.3 eV. So a high barrier or a small cross-section here doesn't show that the real capture is slow."}, "known_error": "A random sample, of 69 levels of 25 defects, was repeated in HSE06 in a cell about twice as large, at one k-point. In gaps over 2 eV the levels moved by 0.3% of the gap on average, the relaxation energies by 1.5% of their mean and the barriers by 5% of theirs. In narrower gaps those were 1.3%, 7% and 27%, the last mostly in a few cases. Cross-sections typically moved under twofold, but at worst by over 10⁵ (in Ge). By the later, fuller set of those repeats, about one in nine distances between the minima, and one in seven Huang–Rhys factors, moved by 10% or more. Searching 26 crossings in all coordinates changed their barriers by about 20% of their mean, and lowered 5 by over 0.1 eV. In a small cell, VASP's HSE06 repeated 172 sums of the two relaxation energies to 0.3% of their mean in the wider gaps, and to 0.5% in the narrower. In one more it ended in another electronic state, and was 55% higher. A barrier that rests on an extended curve is rough. Searching 61 defects again, with three times the random moves, found a lower state at 7 of their 183 stable charges (4%).", "definitions": "Q is the mass-weighted distance along the straight line from the higher charge's minimum (x = 0) to the lower's (x = 1). A charge's relaxation energy is its energy at the other's structure above its own minimum. Its phonon energy is from the cell's curvature along Q about that minimum, and its Huang–Rhys factor counts the phonons in its relaxation. A barrier on the curves is the least classical energy at which the two states meet, with the carrier at its band's edge. Tunnelling or a crossing off the line can make a real activation energy far lower, and a repulsive centre's field adds to it. Marcus's is (released − λ)²/4λ, for the mean relaxation energy λ, where the two are within twofold. A capture is inverted if it releases more than the final charge's relaxation energy. Light's energies are vertical ones, between the level and that band's edge. They're given where they lie in the gap and both charges keep the carrier on the defect, and don't show that it glows. A width is at half height, for a Gaussian. It takes one vibration along the line for all those in the cell, and so is narrower than they would give wherever soft and stiff ones both take part. A cross-section is for direct capture by many phonons alone, into one final structure, and is the coefficient over √(3kT/m), with the density-of-states mass. It leaves out capture through excited or hydrogen-like states, other vibrations, Auger capture and light, so a real one can be far larger. The carrier is taken to be in its band, though many oxides trap holes by themselves. A host's atom between the sites, with an empty site beside it, has sometimes just swung aside by about 1 Å, with its bonds whole. A small v is a vacancy.", "notes_with_values_in_HSE06_unless_they_name_another_method": ["Some of these results are doubtful; see the notes after them."], "band_gap_eV": {"HSE06": 3.14, "DD-r²SCAN": 3.5, "HISS": 3.68, "r²SCAN": 2.61}, "level_above_valence_band_eV": {"HSE06": 0.98, "DD-r²SCAN": 1.13, "HISS": 1.21, "r²SCAN": 0.73}, "distance_between_the_minima_u½Å": {"HSE06": 0.93, "DD-r²SCAN": 0.96, "HISS": 1.21, "r²SCAN": 0.73}, "longest_move_of_an_atom_Å": {"HSE06": 0.08, "DD-r²SCAN": 0.09, "HISS": 0.12, "r²SCAN": 0.08}, "part_of_each_relaxation_energy_from_ions_beyond_the_cell_eV": 0.09, "states": [{"charge": -1, "net_spin_μB": 1, "structure_in_HSE06": "One Ga lies on a 4-fold site of Si, with 4 C at 1.97 to 2.16 Å. One B lies on a 4-fold site of Si, with 4 C at 1.68 to 1.83 Å. Those two atoms are 3.08 Å apart.", "relaxation_energy_eV": {"HSE06": 0.35, "DD-r²SCAN": 0.36, "HISS": 0.47, "r²SCAN": 0.23}, "phonon_energy_meV": {"HSE06": 50, "DD-r²SCAN": 50, "HISS": 46, "r²SCAN": 50}, "Huang_Rhys_factor": {"HSE06": 5.9, "DD-r²SCAN": 6.2, "HISS": 9.0, "r²SCAN": 3.6}}, {"charge": -2, "net_spin_μB": 0, "structure_in_HSE06": "One Ga lies on a 4-fold site of Si, with 4 C at 1.99 to 2.02 Å. One B lies on a 4-fold site of Si, with 4 C at 1.70 to 1.80 Å. Those two atoms are 3.04 Å apart.", "relaxation_energy_eV": {"HSE06": 0.45, "DD-r²SCAN": 0.47, "HISS": 0.61, "r²SCAN": 0.34}, "phonon_energy_meV": {"HSE06": 62, "DD-r²SCAN": 62, "HISS": 59, "r²SCAN": 65}, "Huang_Rhys_factor": {"HSE06": 6.6, "DD-r²SCAN": 7.0, "HISS": 9.6, "r²SCAN": 4.5}}], "electron_capture": {"reaction": "B_Si–Ga_Si(-1) + e⁻ → B_Si–Ga_Si(-2)", "centre": "repulsive", "energy_released_eV": {"HSE06": 2.16, "DD-r²SCAN": 2.37, "HISS": 2.47, "r²SCAN": 1.88}, "Marcus's_barrier_eV": {"HSE06": 1.92, "DD-r²SCAN": 2.28, "HISS": 1.72, "r²SCAN": 2.23}, "emitted_light_eV": {"HSE06": 1.7, "DD-r²SCAN": 1.89, "HISS": 1.86, "r²SCAN": 1.54}, "its_width_at_0_K_eV": {"HSE06": 0.44, "DD-r²SCAN": 0.44, "HISS": 0.47, "r²SCAN": 0.4}, "absorbed_light_that_frees_the_carrier_eV": {"HSE06": 2.5, "DD-r²SCAN": 2.73, "HISS": 2.94, "r²SCAN": 2.11}, "doubts_on_the_cross_section": "In HSE06 the capture releases over three times its relaxation energy, where one vibration gives far too little, and other routes usually take over.", "direct_multiphonon_cross_section_at_300_K_cm²": {"HSE06": "under 1e-24", "DD-r²SCAN": "under 1e-24", "HISS": "under 1e-24", "r²SCAN": "under 1e-24"}, "in_HSE06": {"coupling_eV_per_u½Å": 0.0097, "coupling_taken_at": "B_Si–Ga_Si(-2)", "Sommerfeld_factor_at_300_K": 0.014}}, "hole_capture": {"reaction": "B_Si–Ga_Si(-2) + h⁺ → B_Si–Ga_Si(-1)", "centre": "attractive", "energy_released_eV": {"HSE06": 0.98, "DD-r²SCAN": 1.13, "HISS": 1.21, "r²SCAN": 0.73}, "barrier_rests_on_an_extended_curve_in": "HSE06, DD-r²SCAN, HISS and r²SCAN", "Marcus's_barrier_eV": {"HSE06": 0.21, "DD-r²SCAN": 0.31, "HISS": 0.21, "r²SCAN": 0.17}, "emitted_light_eV": {"HSE06": 0.64, "DD-r²SCAN": 0.77, "HISS": 0.74, "r²SCAN": 0.5}, "its_width_at_0_K_eV": {"HSE06": 0.34, "DD-r²SCAN": 0.34, "HISS": 0.37, "r²SCAN": 0.28}, "absorbed_light_that_frees_the_carrier_eV": {"HSE06": 1.44, "DD-r²SCAN": 1.61, "HISS": 1.82, "r²SCAN": 1.06}, "direct_multiphonon_cross_section_at_300_K_cm²": {"HSE06": 1.4e-14, "DD-r²SCAN": 2.3e-15, "HISS": 9.3e-15, "r²SCAN": 2.6e-14}, "its_range_among_the_hybrids_in_decades": 0.8, "in_HSE06": {"coupling_eV_per_u½Å": 0.15, "coupling_taken_at": "B_Si–Ga_Si(-1)", "Sommerfeld_factor_at_300_K": 27.0, "coefficient_at_300_K_cm³_per_s": 1.3e-07, "cross_section_cm²": {"150 K": 2.2e-14, "450 K": 1.4e-14}, "its_activation_energy_near_300_K_eV": -0.01}}, "agreement_between_methods": {"the_level_lies": {"in the gap's lower half": "HSE06, DD-r²SCAN, HISS and r²SCAN"}, "the_lower_barrier_on_the_curves_is": {"the hole's": "HSE06, DD-r²SCAN, HISS and r²SCAN"}, "the_electron's_capture_is": {"inverted": "HSE06, DD-r²SCAN, HISS and r²SCAN"}, "the_hole's_capture_is": {"inverted": "HSE06, DD-r²SCAN, HISS and r²SCAN"}, "range_of_λ_among_the_hybrids_as_percent_of_its_mean": 31}, "atoms_in_HSE06": {"orbital_that_takes_the_carrier": "By Löwdin's projections at x = 0.5 and one k-point, which can make like atoms differ, it has 31% on C1 (mostly p), 10% on C4 (mostly p) and 10% on Ga1 (mostly p), and 6% on the half of the atoms that is furthest from the defect.", "bonds_and_near_distances_that_change_most_Å_from_-1_to_-2": ["C1–Ga1 2.159 → 1.994", "C4–B1 1.826 → 1.759", "Si1–C1 1.886 → 1.847", "C3–B1 1.757 → 1.796", "C1–Si2 1.888 → 1.851", "C2–B1 1.744 → 1.780"], "columns": "atom | place at x = 0, in Å from the defect's middle | move to x = 1, in Å | moments at x = 0 and 1, in μB | Bader charges likewise", "nearest_atoms": ["Ga1 | 0.77 1.33 0.00 | 0.00 -0.08 -0.03 | 0.09 0.00 | 1.30 1.31", "B1 | -0.77 -1.33 0.00 | 0.03 -0.05 -0.04 | 0.03 0.00 | 1.73 1.74", "C1 | 0.65 -0.72 -0.66 | 0.02 0.08 0.02 | 0.32 0.00 | -2.22 -2.48", "C2 | -2.19 -0.53 -0.61 | 0.00 0.00 0.00 | 0.01 0.00 | -2.69 -2.69", "C3 | -0.75 -1.36 1.75 | 0.01 0.00 0.00 | 0.01 0.00 | -2.68 -2.68", "C4 | -0.75 -3.05 -0.62 | -0.01 0.00 0.01 | 0.10 0.00 | -2.56 -2.71", "C5 | -0.84 2.23 -0.70 | 0.00 0.02 0.01 | 0.04 0.00 | -2.61 -2.67", "C6 | 0.79 1.29 1.98 | 0.00 0.01 0.01 | 0.03 0.00 | -2.61 -2.67", "C7 | 2.41 2.22 -0.69 | 0.00 0.02 0.01 | 0.03 0.00 | -2.62 -2.67", "Si1 | 2.29 -1.38 -0.01 | -0.04 0.01 -0.03 | 0.03 0.00 | 2.83 2.84", "Si2 | 0.75 -0.49 -2.53 | 0.01 -0.01 0.04 | 0.03 0.00 | 2.85 2.85"]}, "curves_in_HSE06": {"columns": "x | Q in u½Å | the cell's energy in eV above its own minimum, of B_Si–Ga_Si(-1) | of B_Si–Ga_Si(-2). Brackets mark a point that the curve leaves out, as one charge's electrons are changing their state there or before it, and a dash one that wasn't obtained.", "points": ["-3.27 | -3.05 | 2.584 | 5.098", "-2.36 | -2.20 | 1.388 | 3.399", "-1.52 | -1.42 | 0.592 | 2.048", "-0.73 | -0.68 | 0.138 | 1.027", "0.00 | 0.00 | 0.000 | 0.366", "0.25 | 0.23 | 0.016 | 0.211", "0.50 | 0.47 | 0.066 | 0.096", "0.75 | 0.70 | 0.147 | 0.025", "1.00 | 0.93 | 0.259 | 0.000", "1.60 | 1.49 | (0.582) | 0.155", "2.17 | 2.02 | – | 0.627", "2.70 | 2.51 | – | 1.431", "3.22 | 3.00 | – | 2.640"]}, "host_crystal": {"primitive_cell_Å": ["3.0779 0.0000 0.0000", "-1.5390 2.6655 0.0000", "0.0000 0.0000 10.0772"], "supercell_matrix": [[0, 4, 0], [2, -1, -1], [-5, -2, 0]], "nearest_image_Å": 12.3, "means_over_directions_in_r²SCAN": {"optical_permittivity": 6.64, "static_permittivity": 10.0, "mean_longitudinal_optical_phonon_meV": 121}, "masses_of_one_band_and_valley_in_HSE06": {"electron": {"density_of_states": 0.35, "harmonic_mean": 0.34}, "hole": {"density_of_states": 1.6, "harmonic_mean": 0.68}}}, "notes_on_the_results": {"notes_with_values_in_HSE06_unless_they_name_another_method": ["In the search for starts this pair at -2 lay above its separated parts at every Fermi level, so there it isn't bound, and would last only while they can't move."]}, "run_times": ["HSE06 relaxation and search for lower electronic states in our DFT code, 3 runs (160 atoms): 20 to 31 s each on one H100.", "HSE06 in our DFT code: both charges' relaxations, the points of both curves, and the searches for lower electronic states (160 atoms): 178 s on one H100.", "HSE06 relaxation of the perfect supercell, and band edges in the primitive cell, in our DFT code (160 atoms): 12 s on one H200.", "HSE06 electron–phonon couplings with the band edges in our DFT code (160 atoms): 109 s on one H100.", "DD-r²SCAN in our DFT code: both charges' relaxations, the points of both curves, and the searches for lower electronic states (160 atoms): 195 s on one H100.", "DD-r²SCAN relaxation of the perfect supercell, and band edges in the primitive cell, in our DFT code (160 atoms): 15 s on one H100.", "HISS in our DFT code: both charges' relaxations, the points of both curves, and the searches for lower electronic states (160 atoms): 227 s on one H100.", "HISS relaxation of the perfect supercell, and band edges in the primitive cell, in our DFT code (160 atoms): 33 s on one H200.", "r²SCAN in our DFT code: both charges' relaxations, the points of both curves, and the searches for lower electronic states (160 atoms): 804 s on 32 vCPUs (AMD EPYC 9755).", "r²SCAN relaxation of the perfect supercell, and band edges in the primitive cell, in our DFT code (160 atoms): 17 s on 32 vCPUs (AMD EPYC)."]}